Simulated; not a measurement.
{"formula": "CdFe2PaO6", "space_group": "P1", "property": "orbital make-up of the electronic states", "method": {"name": "r²SCAN+U (U = 2.5 eV on Fe), with Löwdin's projections of the states", "program": "our DFT code", "known_error": "In our tests on eleven compounds of Cr to Ni, VASP's U, which acts on other orbitals than our DFT code's, gave the d states 1 to 9 points more of the valence edge, in one made the lowest empty state another band's, and moved the d states' centre up by up to 0.4 eV and the anion's p down by up to 0.6 in the five where those were compared, while another choice of orbitals often changes a share by 10 to 60% of itself."}, "notes": ["Our DFT code projects the states on free atoms' orbitals, made orthogonal by Löwdin's method, and our own script averages over energy, so counts and shares are approximate.", "A shell's centre is the mean energy of the middle 80% of its filled states, over all its element's atoms, and its marks are the means around their 10% and 90% points. Its count includes its share of the bonds, so a formally empty shell has one too.", "What a shell has below the lowest energy that is counted, as in the 2s bands of N, O and F, is left out, so its count can be short.", "In our tests against measurement (in arXiv:1505.05245 and arXiv:2007.11150), r²SCAN put the d states of Zn and Cd 1.6 to 3.2 eV too high.", "Energies are from the valence-band top, and states are counted down to −12 eV, or −17 for Cd 4d. A shell may have gaps between its marks, so its centre is a mean and needn't be a level. Weight in a distant band can pull a mark far out, and the centre too.", "The U lowers the filled states of the shell that it acts on and raises the empty ones, so these figures depend on its size.", "In reality the 5f states of Pa are much changed by spin–orbit coupling and by correlation, which are left out, so their figures are only a rough guide.", "The shares of the highest filled and the lowest empty state are means over any states that are degenerate with them. Those within 0.3 eV can differ, since a flatter band nearby can outweigh that state.", "The rest of the states lies in shells that aren't named, such as most elements' outer s, or in no orbital, as between the atoms. Most metals' empty p shells aren't projected on, so their neighbours' counts and shares take in part of that weight.", "The d shell of Pa is wide enough to take in part of the neighbours' states, so its weight in the filled states can be too high.", "The remaining notes are on the crystal's structure and ground state.", "Few compounds of Pa have been made, so a missing competing phase is likelier than usual.", "In our tests on oxides, the gap in r²SCAN with a U missed measured ones by 0.5 eV on average, and was about as often too wide as too narrow.", "r²SCAN+U can choose the wrong magnetic order, or give one to a crystal that really has none."], "caution": "The crystal's structure or ground state is in some doubt; see the notes after the results.", "structure": {"cell": {"a": 5.464, "b": 5.479, "c": 5.675, "alpha": 91.34, "beta": 117.64, "gamma": 119.37}, "sites": [["Cd", "1a", 0, 0, 0], ["Fe", "1a", 0.4375, 0.2172, 0.6527], ["Fe", "1a", 0.4502, 0.722, 0.1724], ["Pa", "1a", 0.0221, 0.5102, 0.5322], ["O", "1a", 0.274, 0.8322, 0.3665], ["O", "1a", 0.2812, 0.9385, 0.8457], ["O", "1a", 0.5038, 0.5699, 0.8555], ["O", "1a", 0.5387, 0.4316, 0.3762], ["O", "1a", 0.907, 0.3379, 0.844], ["O", "1a", 0.9461, 0.1009, 0.3745]], "relaxed_in": "r²SCAN+U (U = 2.5 eV on Fe)", "starting_structure": "a calculated one from the Alexandria database"}, "values": {"filled_shells": {"Cd 4d": {"electrons_per_atom": 9.9, "centre_eV": -7.9, "lower_mark_eV": -8.2, "upper_mark_eV": -6.0}, "Fe 3d": {"electrons_per_atom": 5.9, "centre_eV": -5.0, "lower_mark_eV": -7.7, "upper_mark_eV": -1.1}, "Pa 6d": {"electrons_per_atom": 1.6, "centre_eV": -4.94, "lower_mark_eV": -7.0, "upper_mark_eV": -2.8}, "Pa 5f": {"electrons_per_atom": 1.5, "centre_eV": -3.29, "lower_mark_eV": -5.5, "upper_mark_eV": -1.8}, "O 2p": {"electrons_per_atom": 5.0, "centre_eV": -3.75, "lower_mark_eV": -6.3, "upper_mark_eV": -1.9}}, "shares_within_0.3_eV_of_the_valence_band_top_percent": {"Fe 3d": 82, "O 2p": 13, "Pa 5f": 3, "Pa 6d": 1, "the rest": 1}, "shares_within_0.3_eV_of_the_conduction_band_bottom_percent": {"Fe 3d": 78, "Pa 5f": 12, "O 2p": 7, "Pa 6d": 1, "the rest": 2}, "shares_of_the_highest_filled_state_percent": {"Fe 3d": 77, "O 2p": 18, "Pa 5f": 3, "Pa 6d": 1, "the rest": 1}, "shares_of_the_lowest_empty_state_percent": {"Fe 3d": 78, "Pa 5f": 13, "O 2p": 5, "Pa 6d": 1, "the rest": 3}, "other_spins_edge_below_the_valence_band_top_eV": 0.92, "other_spins_edge_above_the_conduction_band_bottom_eV": 0.46, "top_and_bottom_have_opposite_spins": true}, "ground_state": {"method": "r²SCAN+U", "program": "our DFT code", "energy_above_hull_meV_per_atom": 83, "magnetic_order": "ferrimagnetic"}, "notes_on_the_results": {"notes": ["The remaining notes are on the crystal's structure and ground state.", "The electrons with a U may settle in several states, and this is the lowest that a search found in this cell."]}, "run_times": {"this_property": ["Our DFT code, r²SCAN+U single point with density of states (10 atoms, 252 k-points, 2,016-point k-mesh for the density of states, spin-polarised): 4.0 min on 16 vCPUs (Intel Xeon)."]}}